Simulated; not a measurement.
{"formula": "La2CuScS5", "space_group": "Cmc2_1", "property": "electric field gradients and quadrupole couplings", "method": {"name": "r²SCAN", "program": "dft", "known_error": "In our tests on 74 crystals, 83 quadrupole couplings of various elements lay typically 10% from the measured ones, and within 25% four times in five, though small ones can be far off."}, "notes": ["The gradients are for atoms at rest. Vzz is the tensor's principal value of largest size. A coupling is the size of eQVzz/h, for the isotope's tabulated quadrupole moment Q (Stone, IAEA, INDC(NDS)-0833, 2021). A site's number counts its element's sites in the structure's order.", "The remaining notes are on the crystal's structure and ground state.", "r²SCAN puts Cu's and Ag's filled d levels too high, so such a compound's gap is typically 0.6 to 1.1 eV too narrow, and can close."], "caution": "Some of these results are doubtful; see the notes after them.", "structure": {"cell": {"a": 3.921, "b": 16.68, "c": 11.655}, "sites": [["La", "4a", 0, 0.1113, 0], ["La", "4a", 0, 0.126, 0.3768], ["Cu", "4a", 0, 0.4381, 0.2381], ["Sc", "4a", 0, 0.1936, 0.6765], ["S", "4a", 0, 0.0477, 0.6367], ["S", "4a", 0, 0.2897, 0.0259], ["S", "4a", 0, 0.3086, 0.3278], ["S", "4a", 0, 0.3511, 0.6846], ["S", "4a", 0, 0.4984, 0.9104]], "relaxed_in": "r²SCAN", "starting_structure": "a calculated one from the Alexandria database"}, "values": {"sites": {"La1": {"Vzz_1e21_V_per_m2": -6.65, "asymmetry": 0.77, "isotope": "139La", "quadrupole_coupling_size_MHz": 33.1, "highest_NQR_line_MHz": 6.65}, "La2": {"Vzz_1e21_V_per_m2": 5.44, "asymmetry": 0.96, "isotope": "139La", "quadrupole_coupling_size_MHz": 27.1, "highest_NQR_line_MHz": 5.23}, "Cu": {"Vzz_1e21_V_per_m2": 4.3, "asymmetry": 0.21, "Vzz_axis": "at 72° to its shortest bond (to S)", "isotope": "63Cu", "quadrupole_coupling_size_MHz": 22.9, "highest_NQR_line_MHz": 11.5}, "Sc": {"Vzz_1e21_V_per_m2": -2.8, "asymmetry": 0.48, "isotope": "45Sc", "quadrupole_coupling_size_MHz": 14.9, "highest_NQR_line_MHz": 3.11}, "S1": {"Vzz_1e21_V_per_m2": -3.0, "asymmetry": 0.1, "isotope": "33S", "quadrupole_coupling_size_MHz": 5.03, "highest_NQR_line_MHz": 2.52}, "S2": {"Vzz_1e21_V_per_m2": -3.08, "asymmetry": 0.59, "isotope": "33S", "quadrupole_coupling_size_MHz": 5.18, "highest_NQR_line_MHz": 2.73}, "S3": {"Vzz_1e21_V_per_m2": 1.38, "asymmetry": 0.9, "isotope": "33S", "quadrupole_coupling_size_MHz": 2.31, "highest_NQR_line_MHz": 1.3}, "S4": {"Vzz_1e21_V_per_m2": -1.98, "asymmetry": 0.94, "isotope": "33S", "quadrupole_coupling_size_MHz": 3.32, "highest_NQR_line_MHz": 1.89}, "S5": {"Vzz_1e21_V_per_m2": -1.24, "asymmetry": 0.86, "isotope": "33S", "quadrupole_coupling_size_MHz": 2.07, "highest_NQR_line_MHz": 1.16}}}, "ground_state": {"method": "r²SCAN", "program": "dft", "energy_above_hull_meV_per_atom": 16, "magnetic_order": "none"}, "notes_on_the_results": {"notes": ["By Löwdin's projections, Cu's d orbitals hold 9.74 electrons, and dxy + dx²−y² − (dxz + dyz)/2 − dz² is 0.00, with z along the axis of Vzz. These counts move charge from anions to cations, so they compare only between sites with like neighbours, and to about 0.03 electron. A positive imbalance makes Vzz more positive, but uneven p orbitals, which aren't counted, often outweigh it.", "Where the asymmetry is near 1, Vzz's sign and axis say little.", "The remaining notes are on the crystal's structure and ground state.", "The crystal lies 16 meV per atom above another structure of this formula, one built by analogy with a form of La₂BiCuS₅, in space group Pnma."]}, "run_times": {"this_property": ["r²SCAN single point with electric field gradients (18 atoms, 120 k-points): 40 s on 4 vCPUs (AMD EPYC).", "r²SCAN single point (18 atoms, 120 k-points): 59 s on 4 vCPUs (AMD EPYC).", "Together these used 6.6 vCPU-minutes."]}}